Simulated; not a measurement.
{"formula": "Ba4SbAs2", "space_group": "I-42d", "property": "plasma frequency and Fermi velocity", "method": {"name": "r²SCAN+rVV10", "program": "The DFT code and BoltzTraP2 26.3.1", "known_error": "In our tests on 28 metals, its plasma frequencies missed the measured ones by 13% in the median and were mostly too high, most of all in the magnets Fe and FeSn, at 1.7 and 2.6 times the measured."}, "notes": ["BoltzTraP2 interpolated the bands from 120 irreducible k-points. The sums over the Fermi surface are at 300 K, without spin–orbit coupling. The plasma frequency is Drude's, unscreened. All electrons are taken to have one mean free path λ, which isn't calculated. Correlations that make electrons heavier are left out."], "values": {"plasma_frequency_eV": 1.46, "rms_fermi_velocity_1e5_m_per_s": 1.55, "resistivity_times_mean_free_path_1e-16_ohm_m2": 42.4, "lowest_plasma_frequency_eV": 1.41, "highest_plasma_frequency_eV": 1.49, "resistivity_times_mean_free_path_along_best_axis_1e-16_ohm_m2": 40.7, "resistivity_times_mean_free_path_along_worst_axis_1e-16_ohm_m2": 46.4}, "structure": {"cell": {"a": 10.119, "c": 10.055}, "sites": [["Ba", "16e", 0.0737, 0.1737, 0.3102], ["Sb", "4a", 0, 0, 0], ["As", "8d", 0.3737, 0.25, 0.125]], "relaxed_in": "r²SCAN+rVV10", "starting_structure": "a calculated one from the Alexandria database"}, "ground_state": {"method": "r²SCAN+rVV10", "program": "dft", "energy_above_hull_meV_per_atom": 53, "magnetic_order": "none"}, "notes_on_the_results": {"notes": ["The plasma frequency is 1.49 eV in the ab plane and 1.41 along c, with a root mean square of 1.46. On their own k-mesh, these sums have 1.25 states per eV and atom at the Fermi level.", "The resistivity times λ is 40.7 × 10⁻¹⁶ Ω m² in the ab plane and 46.4 along c, with a harmonic mean of 42.4."]}, "run_times": {"this_property": ["r²SCAN+rVV10 single point with band energies, 5 runs (14 atoms, 96 k-points): from 18 s (bands at 27 k-points) to 93 s (bands at 320 k-points) on 16 vCPUs, summing to 4.8 min.", "BoltzTraP2, band interpolation and Boltzmann transport, 3 runs (14 atoms, 8 bands): from 2 s (27 irreducible k-points) to 3 s (120 irreducible k-points) on 4 vCPUs (Intel Xeon), summing to 7 s.", "Together these used 77 vCPU-minutes."]}}